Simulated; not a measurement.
{"formula": "C18H14N2O3", "space_group": "P-1", "property": "electric field gradients and quadrupole couplings", "method": {"name": "r²SCAN+rVV10", "program": "dft", "known_error": "In our tests on 74 crystals, 83 quadrupole couplings of various elements lay typically 10% from the measured ones, and within 25% four times in five, though small ones can be far off."}, "notes": ["The gradients are for atoms at rest. Vzz is the tensor's principal value of largest size. A coupling is the size of eQVzz/h, for the isotope's tabulated quadrupole moment Q (Stone, IAEA, INDC(NDS)-0833, 2021). A site's number counts its element's sites in the structure's order.", "Our tests had no ²H, and no ¹⁴N in a molecule. Where water or a CH₃, NH₃ or NH₄ group turns, a measured coupling is an average, and can be far smaller.", "The remaining notes are on the crystal's structure and ground state.", "In a crystal of molecules, the gap in r²SCAN+rVV10 was typically 35 to 45% narrower than by G₀W₀ in our tests."], "caution": "Some of these results are doubtful; see the notes after them.", "values": {"sites": {"C1": {"Vzz_1e21_V_per_m2": 2.88, "asymmetry": 0.14}, "C2": {"Vzz_1e21_V_per_m2": 2.58, "asymmetry": 0.18}, "C3": {"Vzz_1e21_V_per_m2": 3.19, "asymmetry": 0.71}, "C4": {"Vzz_1e21_V_per_m2": 2.05, "asymmetry": 0.64}, "C5": {"Vzz_1e21_V_per_m2": 3.43, "asymmetry": 0.23}, "C6": {"Vzz_1e21_V_per_m2": -4.27, "asymmetry": 0.03}, "C7": {"Vzz_1e21_V_per_m2": 0.72, "asymmetry": 0.91}, "C8": {"Vzz_1e21_V_per_m2": 3.26, "asymmetry": 0.13}, "C9": {"Vzz_1e21_V_per_m2": 2.73, "asymmetry": 0.2}, "C10": {"Vzz_1e21_V_per_m2": 2.21, "asymmetry": 0.41}, "C11": {"Vzz_1e21_V_per_m2": 1.52, "asymmetry": 0.32}, "C12": {"Vzz_1e21_V_per_m2": -3.93, "asymmetry": 0.5}, "C13": {"Vzz_1e21_V_per_m2": 2.68, "asymmetry": 0.33}, "C14": {"Vzz_1e21_V_per_m2": 2.86, "asymmetry": 0.1}, "C15": {"Vzz_1e21_V_per_m2": 3.28, "asymmetry": 0.21}, "C16": {"Vzz_1e21_V_per_m2": 4.0, "asymmetry": 0.26}, "C17": {"Vzz_1e21_V_per_m2": 1.93, "asymmetry": 0.31}, "C18": {"Vzz_1e21_V_per_m2": 3.54, "asymmetry": 0.05}, "H1": {"Vzz_1e21_V_per_m2": 2.83, "asymmetry": 0.07, "isotope": "2H", "quadrupole_coupling_size_MHz": 0.195, "highest_NQR_line_MHz": 0.15}, "H2": {"Vzz_1e21_V_per_m2": 2.84, "asymmetry": 0.08, "isotope": "2H", "quadrupole_coupling_size_MHz": 0.196, "highest_NQR_line_MHz": 0.151}, "H3": {"Vzz_1e21_V_per_m2": 2.81, "asymmetry": 0.07, "isotope": "2H", "quadrupole_coupling_size_MHz": 0.194, "highest_NQR_line_MHz": 0.149}, "H4": {"Vzz_1e21_V_per_m2": 2.76, "asymmetry": 0.03, "isotope": "2H", "quadrupole_coupling_size_MHz": 0.191, "highest_NQR_line_MHz": 0.144}, "H5": {"Vzz_1e21_V_per_m2": 3.08, "asymmetry": 0.21, "isotope": "2H", "quadrupole_coupling_size_MHz": 0.213, "highest_NQR_line_MHz": 0.171}, "H6": {"Vzz_1e21_V_per_m2": 2.67, "asymmetry": 0.04, "isotope": "2H", "quadrupole_coupling_size_MHz": 0.184, "highest_NQR_line_MHz": 0.14}, "H7": {"Vzz_1e21_V_per_m2": 2.8, "asymmetry": 0.06, "isotope": "2H", "quadrupole_coupling_size_MHz": 0.193, "highest_NQR_line_MHz": 0.148}, "H8": {"Vzz_1e21_V_per_m2": 2.87, "asymmetry": 0.04, "isotope": "2H", "quadrupole_coupling_size_MHz": 0.199, "highest_NQR_line_MHz": 0.151}, "H9": {"Vzz_1e21_V_per_m2": 2.89, "asymmetry": 0.06, "isotope": "2H", "quadrupole_coupling_size_MHz": 0.2, "highest_NQR_line_MHz": 0.153}, "H10": {"Vzz_1e21_V_per_m2": 2.87, "asymmetry": 0.03, "isotope": "2H", "quadrupole_coupling_size_MHz": 0.198, "highest_NQR_line_MHz": 0.15}, "H11": {"Vzz_1e21_V_per_m2": 2.82, "asymmetry": 0.04, "isotope": "2H", "quadrupole_coupling_size_MHz": 0.195, "highest_NQR_line_MHz": 0.149}, "H12": {"Vzz_1e21_V_per_m2": 2.71, "asymmetry": 0.07, "isotope": "2H", "quadrupole_coupling_size_MHz": 0.187, "highest_NQR_line_MHz": 0.144}, "H13": {"Vzz_1e21_V_per_m2": 2.83, "asymmetry": 0.07, "isotope": "2H", "quadrupole_coupling_size_MHz": 0.196, "highest_NQR_line_MHz": 0.15}, "H14": {"Vzz_1e21_V_per_m2": 2.84, "asymmetry": 0.05, "isotope": "2H", "quadrupole_coupling_size_MHz": 0.196, "highest_NQR_line_MHz": 0.15}, "O1": {"Vzz_1e21_V_per_m2": -15.6, "asymmetry": 0.14, "isotope": "17O", "quadrupole_coupling_size_MHz": 9.68, "highest_NQR_line_MHz": 2.89}, "O2": {"Vzz_1e21_V_per_m2": 14.4, "asymmetry": 0.1, "isotope": "17O", "quadrupole_coupling_size_MHz": 8.91, "highest_NQR_line_MHz": 2.67}, "O3": {"Vzz_1e21_V_per_m2": -16.0, "asymmetry": 0.15, "isotope": "17O", "quadrupole_coupling_size_MHz": 9.88, "highest_NQR_line_MHz": 2.95}, "N1": {"Vzz_1e21_V_per_m2": -8.51, "asymmetry": 0.65, "Vzz_axis": "at 86° to the line to its nearest atom, an H", "isotope": "14N", "quadrupole_coupling_size_MHz": 4.21, "highest_NQR_line_MHz": 3.84}, "N2": {"Vzz_1e21_V_per_m2": -11.2, "asymmetry": 0.29, "Vzz_axis": "at 44° to its shortest bond (to C)", "isotope": "14N", "quadrupole_coupling_size_MHz": 5.51, "highest_NQR_line_MHz": 4.54}}}, "structure": {"cell": {"a": 7.612, "b": 8.491, "c": 10.831, "alpha": 103.88, "beta": 94.31, "gamma": 94.51}, "sites": [["C", "2i", -0.0011, 0.4708, 0.2643], ["C", "2i", 0.0393, 0.6349, 0.3242], ["C", "2i", 0.0598, 0.1763, 0.2444], ["C", "2i", 0.0883, 0.3533, 0.3066], ["C", "2i", 0.1684, 0.686, 0.4278], ["C", "2i", 0.1872, 0.3666, 0.9857], ["C", "2i", 0.2094, 0.8631, 0.4923], ["C", "2i", 0.2187, 0.404, 0.4097], ["C", "2i", 0.2576, 0.5678, 0.4694], ["C", "2i", 0.2644, 0.091, 0.9672], ["C", "2i", 0.2972, 0.2657, 0.0247], ["C", "2i", 0.3365, 0.603, 0.1182], ["C", "2i", 0.3434, 0.7717, 0.1586], ["C", "2i", 0.4011, 0.2335, 0.6972], ["C", "2i", 0.4109, 0.4011, 0.7382], ["C", "2i", 0.4475, 0.3349, 0.1183], ["C", "2i", 0.4578, 0.5124, 0.1668], ["C", "2i", 0.4765, 0.8534, 0.2506], ["H", "2i", 0.0278, 0.2733, 0.7101], ["H", "2i", 0.0996, 0.5651, 0.8175], ["H", "2i", 0.075, 0.3218, 0.9153], ["H", "2i", 0.1215, 0.9001, 0.5675], ["H", "2i", 0.1957, 0.8059, 0.8375], ["H", "2i", 0.1917, 0.9388, 0.4246], ["H", "2i", 0.243, 0.8366, 0.1215], ["H", "2i", 0.2895, 0.3121, 0.4407], ["H", "2i", 0.2982, 0.169, 0.6239], ["H", "2i", 0.318, 0.4696, 0.6979], ["H", "2i", 0.3452, 0.8879, 0.5372], ["H", "2i", 0.3635, 0.0124, 0.9876], ["H", "2i", 0.3597, 0.6062, 0.5491], ["H", "2i", 0.4819, 0.985, 0.2818], ["O", "2i", 0.1687, 0.0832, 0.2624], ["O", "2i", 0.2021, 0.5283, 0.0273], ["O", "2i", 0.4407, 0.7483, 0.8468], ["N", "2i", 0.0941, 0.8775, 0.8349], ["N", "2i", 0.1214, 0.0382, 0.8932]], "relaxed_in": "r²SCAN+rVV10", "starting_structure": "a measured one from the Crystallography Open Database"}, "ground_state": {"method": "r²SCAN+rVV10", "program": "dft", "energy_above_hull_meV_per_atom": 240, "magnetic_order": "none"}, "notes_on_the_results": {"notes": ["By Löwdin's projections, N1's p orbital along the axis of Vzz holds 1.59 electrons, and the two across it 1.18 each on average; N2's p orbital along the axis of Vzz holds 1.58 electrons, and the two across it 1.09 each on average. These counts move charge from anions to cations, so they compare only between sites with like neighbours, and to about 0.03 electron. In our tests such counts followed large changes of a gradient, but not always those of about 10%.", "Where the asymmetry is near 1, Vzz's sign and axis say little."]}, "run_times": {"this_property": ["r²SCAN+rVV10 single point with electric field gradients (74 atoms, 72 k-points): 33 s on 16 vCPUs (Intel Xeon).", "r²SCAN+rVV10 single point (74 atoms, 72 k-points): 53 s on 16 vCPUs (Intel Xeon).", "Together these used 23 vCPU-minutes."]}}